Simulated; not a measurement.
{"reaction": "CuCl2 → CuCl + Cl", "what": "Loss of Cl from copper dichloride as a radical, in the gas", "about": "Each species is calculated as one uncharged molecule in vacuum, in its lowest form found, whatever its form in a real solid, liquid or vapour. Molecules are chosen to fill series, and some have never been made.", "series": ["Loss of Cl from MCl2 as a radical, in the gas", "Loss of X from CuX2 as a radical, in the gas"], "method": {"program": "The DFT code, in Gaussian basis sets, with all electrons and scalar relativity (X2C).", "structures": "Shapes, conformers and spins were searched with the learned potential OrbMol-v2. The lowest few of each spin were then relaxed in PBE0-D3(BJ), which also gave the harmonic vibrations. That used x2c-TZVPPall on C and H, and the energies' basis on other atoms.", "energies": "Single points on those structures, each with a search for lower electronic states, in x2c-TZVPPall (quadruple zeta from K on) with added diffuse functions, and with no counterpoise correction. Open shells are unrestricted, and so is a singlet where that lowers it. Each species has the spin that is lowest in ωB97M-V, which is the main method. ωB97M(2) is a double hybrid. Its second-order term can fail badly for a partly filled d shell, above all in the first row.", "CCSD(T)": "On restricted Hartree–Fock orbitals, in x2c-TZVPPall, plus MP2's change on going to x2c-QZVPPall with added diffuse functions. Hf to Hg instead have cc-pwCVTZ-PP and cc-pwCVQZ-PP, with core potentials. The valence is correlated, with any shells just under it, and the rest is frozen. It isn't extrapolated to a complete basis. Where CCSD(T)'s reference wasn't Hartree–Fock's lowest determinant, both runs of MP2 kept that reference, by maximum overlap. ", "thermal_terms": "An ideal gas at 1 bar, of rigid rotors with PBE0-D3(BJ)'s unscaled harmonic vibrations. The entropy of modes under about 100 cm⁻¹ is damped by Grimme's formula. Only one conformer counts, so entropies and free energies of floppy molecules are rough. All the methods share these terms, and the spin–orbit shift.", "charges_and_bond_orders": "Intrinsic charges and spin populations come from the DFT code's own form of intrinsic atomic orbitals, and bond orders are Wiberg–Mayer indices in similar orbitals.", "spin_orbit_coupling": "Only degenerate radicals' first-order lowering is counted, from their PBE0 orbitals, or for a free atom from the DFT code's built-in PBE atom."}, "check_against_measurements": "On 30 measured transition metals' bond enthalpies (nearly all to F, Cl or methyl, and none of them to Zr or Hf), ωB97M-V is off by a mean of 18 kJ/mol (4.8%), and passes the marks that were set beforehand. Its changes between like molecules are 23% off, and 47 of the 49 clear ones have the right sign. The other methods' mean errors are PBE0-D3(BJ) 3.7%, r²SCAN-D4 6.2%, ωB97M(2) 5.3%, CCSD(T) 3.8% on 25. CCSD(T)'s leaves out 1 case with a free Cu atom or opposed spins, withheld by a rule made after this check showed that such values can be far off.", "check_of_the_search": "Of 139 random reactions that were searched again, with 2.5 times the effort and other random starts, 0 of 263 species and 2 of 32 saddles came out over 4 kJ/mol lower. The largest fall in a barrier was 41 kJ/mol (13%). The reaction enthalpies moved by a mean of 0.1 kJ/mol (0.04%). That leaves out 1 whose repeat hadn't ended.", "doubts": ["Some of these results are doubtful; see the notes after them."], "products_less_reactants": {"enthalpy_at_298_K_kJ_per_mol": {"ωB97M-V": 247.3, "PBE0-D3(BJ)": 267.6, "r²SCAN-D4": 309.2, "ωB97M(2)": 236.5, "CCSD(T)": 240.3}, "agreement": "The 5 values agree on its sign. They span 73 kJ/mol, or 29% of ωB97M-V's.", "its_parts_kJ_per_mol": {"ωB97M-V electronic energy": 248.8, "spin–orbit shift": 1.0, "PBE0-D3(BJ) zero-point energy": -3.8, "heating to 298 K": 1.4}, "PBE0-D3(BJ)_entropy_at_298_K_J_per_mol_K": 121, "ωB97M-V_Gibbs_energy_at_1_bar_kJ_per_mol": {"298 K": 211, "500 K": 186, "700 K": 161}, "D3(BJ)_dispersion's_part_of_PBE0's_value_kJ_per_mol": 3.6}, "the_broken_bond_in_PBE0-D3(BJ)": {"ligand": "Cl", "distances_Å": {"Cu–Cl": 2.043}, "bond_order": 0.69, "relaxed_force_constant_N_per_m": 266, "ligand's_intrinsic_charge_e": -0.51, "ligand's_Bader_charge_e": -0.47, "electronic_energy_to_part_the_unrelaxed_fragments_kJ_per_mol": 269, "their_relaxation_afterwards_kJ_per_mol": {"the rest": 0, "the ligand": 0}}, "ceilings_on_the_rate": {"method": "A rough ceiling, as no path was searched: the equilibrium constant, times the rate at which the two products would rejoin if every collision of hard spheres 5 Å across did so, and at most kT/h. A barrier to rejoining, a change of spin or the need to line up makes the real rate lower, perhaps by powers of ten. It's the forward rate alone, in the high-pressure limit, so a small molecule at a reactor's pressure can be far slower, and a surface far faster. The rates aren't checked against measurements, and an error of 10 kJ/mol changes one 8-fold at 300 °C. The methods share their entropies, whose error can be tenfold too, and isn't in the spread.", "200 °C": {"log10_of_the_rate_per_s": {"ωB97M-V": -11.0, "PBE0-D3(BJ)": -13.3, "r²SCAN-D4": -17.9, "ωB97M(2)": -9.8, "CCSD(T)": -10.3}, "spread_across_methods_in_powers_of_ten": 8.0, "in_ωB97M-V": {"set_by": "the products' parting", "ΔH_kJ_per_mol": 247, "log10_of_the_prefactor_of_exp(−ΔH/RT)_per_s": 16.2}}, "300 °C": {"log10_of_the_rate_per_s": {"ωB97M-V": -6.3, "PBE0-D3(BJ)": -8.1, "r²SCAN-D4": -11.9, "ωB97M(2)": -5.3, "CCSD(T)": -5.6}, "spread_across_methods_in_powers_of_ten": 6.6, "in_ωB97M-V": {"set_by": "the products' parting", "ΔH_kJ_per_mol": 246, "log10_of_the_prefactor_of_exp(−ΔH/RT)_per_s": 16.2}}, "400 °C": {"log10_of_the_rate_per_s": {"ωB97M-V": -2.9, "PBE0-D3(BJ)": -4.5, "r²SCAN-D4": -7.7, "ωB97M(2)": -2.1, "CCSD(T)": -2.4}, "spread_across_methods_in_powers_of_ten": 5.6, "in_ωB97M-V": {"set_by": "the products' parting", "ΔH_kJ_per_mol": 246, "log10_of_the_prefactor_of_exp(−ΔH/RT)_per_s": 16.1}}}, "species": [{"species": "CuCl2", "name": "copper dichloride", "formula": "Cl2Cu", "spin": "doublet", "⟨S²⟩_in_ωB97M-V": 0.756, "starts_relaxed": {"by the learned potential": 8, "by DFT, until clearly higher": 3}, "in_PBE0-D3(BJ)": {"bonds_to_the_centre": [{"ligand": "Cl", "count": 2, "distances_Å": {"Cu–Cl": 2.043}, "bond_order": 0.69, "relaxed_force_constant_N_per_m": 266, "ligand's_intrinsic_charge_e": -0.51}], "angles_degrees": {"Cl–Cu–Cl": [180]}, "centre's_charge_e": {"intrinsic": 1.02, "Bader": 0.93}, "centre's_intrinsic_spin_population": 0.57, "dipole_moment_D": 0.0, "highest_filled_level_eV": -8.86, "orbital_gap_eV": 2.87, "zero_point_energy_kJ_per_mol": 6.3, "entropy_at_298_K_J_per_mol_K": 282, "strongest_harmonic_infrared_bands_[cm⁻¹,km/mol]": [[120, 6], [513, 81]], "atoms_Å": "Cu 0.000 0.000 0.000; Cl -1.805 0.220 0.931; Cl 1.805 -0.222 -0.931"}}, {"species": "CuCl", "name": "copper monochloride", "formula": "ClCu", "spin": "singlet", "spins_tried": ["singlet", "triplet"], "starts_relaxed": {"by the learned potential": 14, "by DFT, until clearly higher": 2}, "in_PBE0-D3(BJ)": {"bonds_to_the_centre": [{"ligand": "Cl", "count": 1, "distances_Å": {"Cu–Cl": 2.05}, "bond_order": 0.71, "relaxed_force_constant_N_per_m": 229, "ligand's_intrinsic_charge_e": -0.6}], "centre's_charge_e": {"intrinsic": 0.6, "Bader": 0.56}, "dipole_moment_D": 4.89, "highest_filled_level_eV": -7.52, "orbital_gap_eV": 4.52, "zero_point_energy_kJ_per_mol": 2.5, "entropy_at_298_K_J_per_mol_K": 237, "strongest_harmonic_infrared_bands_[cm⁻¹,km/mol]": [[414, 19]], "atoms_Å": "Cu 0.000 0.000 0.000; Cl -1.298 -1.571 -0.228"}}, {"species": "Cl", "name": "chlorine atom", "formula": "Cl", "smiles": "[Cl]", "spin": "doublet", "⟨S²⟩_in_ωB97M-V": 0.752}], "notes_on_the_results": {"doubts": ["CCSD(T) is unsure for CuCl2, whose T1 diagnostic is 0.045.", "The DFT code warned of CuCl2 in CCSD(T) (reference not lowest), so that method's value is less sure."]}, "run_times": ["search over shapes, conformers and spins, with the learned potential OrbMol-v2, 2 runs (2 to 3 atoms): 8 to 16 s each on 4 vCPUs (AMD EPYC).", "PBE0-D3(BJ) relaxations and vibrations, in the DFT code, 3 runs (1 to 3 atoms): 5 to 263 s each on 4 vCPUs (AMD EPYC, Intel Xeon).", "single points in four functionals, with PBE0's charges and bond orders, in the DFT code, 3 runs (1 to 3 atoms): 7 to 180 s each on 4 vCPUs (AMD EPYC, Intel Xeon).", "CCSD(T) in a triple-zeta basis, and MP2 in a quadruple-zeta one, in the DFT code, 4 runs (1 to 3 atoms): 4 to 58 s each on 4 vCPUs (AMD EPYC).", "PBE0-D3(BJ) single points of the two unrelaxed fragments, in the DFT code (2 atoms): 10 s on 4 vCPUs (AMD EPYC)."]}